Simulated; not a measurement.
{"formula": "Cs2Rb6KF", "space_group": "P1", "property": "band gap", "method": {"name": "HSE06, without phonons or spin–orbit coupling", "program": "dft", "known_error": "In our tests HSE06 closed several narrow gaps, of up to 0.3 eV, and an optical one of 0.75 eV. A zero can also be false where the real crystal has a lower symmetry."}, "notes": ["The calculation keeps the crystal's symmetry, so it could miss a gap that needs orbitals or charges to order, or atoms to pair."], "caution": "The crystal's structure or ground state is in some doubt; see the notes after the results.", "structure": {"cell": {"a": 7.935, "b": 8.767, "c": 13.609, "alpha": 86.39, "beta": 71.25, "gamma": 67.14}, "sites": [["Cs", "1a", 0, 0, 0], ["Cs", "1a", 0.2456, 0.3963, 0.1181], ["Rb", "1a", 0.0737, 0.1556, 0.5862], ["Rb", "1a", 0.4498, 0.8029, 0.2608], ["Rb", "1a", 0.3625, 0.6031, 0.6654], ["Rb", "1a", 0.5705, 1.1386, 0.7336], ["Rb", "1a", 0.6901, 0.2278, 0.4016], ["Rb", "1a", 0.872, 0.6075, 0.4944], ["K", "1a", 0.7621, 0.5964, 0.8892], ["F", "1a", 0.7129, 0.3467, 0.5773]], "relaxed_in": "r²SCAN", "starting_structure": "a calculated one from the Alexandria database"}, "values": {"band_gap_eV": 0.0}, "ground_state": {"method": "r²SCAN", "program": "dft", "energy_above_hull_meV_per_atom": 61, "band_gap_eV": 0.0, "magnetic_order": "none", "kind_of_order_is_decided_in_this_method": false}, "notes_on_the_results": {"notes": ["The remaining notes are on the crystal's structure and ground state.", "The crystal's relaxation moved far from the starting structure.", "A rougher run with a net moment of 1 μB held in the primitive cell lay 7.7 meV per atom lower, so a state with moments probably lies lower."]}, "run_times": {"this_property": ["HSE06 single point with band energies (10 atoms, 12 k-points, bands at 11 k-points): 22 s on 32 vCPUs (AMD EPYC)."]}}